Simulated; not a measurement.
{"formula": "ZnSc2S4", "space_group": "Fd-3m", "property": "point defect", "of": {"defect": "Sc on Zn's site"}, "method": {"name": "r²SCAN supercell at one k-point, searched from several starting structures in PBEsol, corrected for its size, and set against HSE06's band edges", "program": "VASP 6.6.1, with our DFT code for the band edges and the permittivity, and pydefect 0.10.1 for the correction", "known_error": "This sort of defect wasn't checked systematically, but donors' levels deeper than 0.1 eV were 0.4 eV from measured ones on average, and anion vacancies' 0.6 eV; formation energies were 0.5 eV off for Schottky and Frenkel pairs, nearly all in halides, and a like calculation of neutral oxygen vacancies was 0.8 eV off."}, "notes": ["Charges from +1 to −1 were calculated, in a supercell of 56 atoms whose images lie 10.5 Å apart. There, at one mean-value k-point, away from Γ, VASP relaxed nine defect structures with PBEsol, and then, with r²SCAN, the best at each charge that the defect held. A relaxation stops, often at its first step in the second functional, once it is predicted to gain under 4 meV more in the first or 8 meV in the second, and that gain is counted. One that runs out of steps may have up to 50 meV left. The size correction (after Kumagai and Oba) uses a static permittivity of 15.4.", "Only the nearest neighbours are listed, so longer bonds may be left out."], "caution": "Some of these results are doubtful; see the notes after them.", "structure": {"origin_choice": 2, "cell": {"a": 10.491}, "sites": [["Zn", "8a", 0.125, 0.125, 0.125], ["Sc", "16d", 0.5, 0.5, 0.5], ["S", "32e", 0.2545, 0.2545, 0.2545]], "relaxed_in": "r²SCAN", "starting_structure": "a calculated one from the Materials Project"}, "values": {"host_band_gap_eV": 1.57, "stable_charges": [1, 0], "transition_levels": [{"charges": "+1/0", "above_valence_band_eV": 1.55, "below_conduction_band_eV": 0.02, "kind": "shallow donor"}], "formation_energy_with_fermi_level_at_valence_band_top_eV": {"+1": -1.19, "0": 0.37}, "formation_energy_with_fermi_level_in_mid_gap_eV": -0.4, "growth_for_these_energies": {"favours_the_defect": "most", "chemical_potentials_from_elements_at_0_K_eV": {"Sc": -2.62, "Zn": -0.05}, "in_equilibrium_with": ["solid Sc₂S₃ from the Materials Project", "solid ZnS from the Materials Project", "solid Sc₃S₄ (structure by analogy)"]}, "opposite_growth": {"chemical_potentials_from_elements_at_0_K_eV": {"Sc": -5.49, "Zn": -1.96}, "in_equilibrium_with": ["elemental S", "solid Sc₂S₃ from the Materials Project", "solid ZnS from the Materials Project"], "adds_to_formation_energy_eV": 0.96}}, "ground_state": {"method": "r²SCAN", "program": "our DFT code", "energy_above_hull_meV_per_atom": 3, "magnetic_order": "none"}, "notes_on_the_results": {"notes": ["Aligned by the mean electrostatic potential, HSE06's valence-band top lies 0.35 eV below r²SCAN's, and its conduction-band bottom 0.28 eV above r²SCAN's, whose gap is 0.94 eV with the supercell's settings. Unless it is said below, a deep level stays put while those edges move, so its depth changes by that edge's shift.", "The level (+1/0) is shallow: no deeper state of its electron was found by a search that began in PBEsol, and a hydrogen-like model with a calculated band mass of 0.32 free-electron masses binds it by roughly 0.018 eV.", "At a charge of +1, it has 4 S at 2.42 Å, where Zn had 4 S at 2.35 Å.", "These energies put the crystal 3 meV per atom above its competing phases of other formulas, which is within the functional's error, so it is taken as level with them, which narrows the chemical potentials' range or fixes them.", "Where Sc has a partly filled d or f shell, its levels are less sure, since r²SCAN misplaces such a shell. At a charge of −1 the extra electrons spread widely from each of the search's usual starting structures that settled in PBEsol, whose conduction band lies too low. So three distorted starting structures were relaxed again at a k-point where that band lies 0.83 eV higher. None gave a settled structure with those electrons localised in the gap. A DX centre isn't ruled out.", "With the Fermi level less than 1.19 eV above the valence-band top its energy is below zero, so it would form until it had pushed the Fermi level back.", "The remaining notes are on the crystal's structure and ground state.", "Learned potentials relaxed some other structures of this formula and put them higher, and DFT didn't calculate them, so one may still be lower.", "At its size, the gap in r²SCAN is typically 20 to 40% too narrow, by our tests, and can be under half the real one."]}, "run_times": {"this_property": ["Our DFT code, r²SCAN single point (14 atoms, 3×3×3 k-mesh): 7 s on 4 vCPUs (AMD EPYC).", "Our DFT code, HSE06 single point (14 atoms, 4×4×4 k-mesh): 33 s on 16 vCPUs (AMD EPYC).", "Our DFT code, r²SCAN single point with band energies (14 atoms, 4×4×4 k-mesh, bands at 4 k-points): 10 s on 4 vCPUs (AMD EPYC).", "Our DFT code, r²SCAN DFPT Γ-point phonons, permittivity and Born charges with their ground state (14 atoms, 5×5×5 k-mesh, further k-points of its own for the field's response): 49 s on 16 vCPUs (AMD EPYC).", "pydefect, finite-size charge corrections, 8 runs: 2 to 4 s each on 4 vCPUs (Intel Xeon), summing to 22 s.", "Its runs, timed or not, include those on the perfect crystal, and any on an element, but not those behind its hull of competing phases."]}}